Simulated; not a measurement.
{"formula": "IrAl", "space_group": "Pm-3m", "property": "lattice thermal conductivity", "of": {"temperature_K": 600}, "method": {"name": "the phonons' Boltzmann equation with three-phonon, four-phonon and isotope scattering but none by electrons, and wave-like tunnelling between branches, on forces from r²SCAN", "program": "The DFT code, phono3py 4.13 and FourPhonon 1.3, with our own scripts for the force constants", "known_error": "In our test on six metals, against the lattice's part in published calculations that have the electrons' scattering, three came within 15% and three were about 2 to 4 times too high, and four carbides and nitrides that we checked for their high values were 4 to 9 times too high."}, "notes": ["The conductivity is a mean over directions, for the perfect lattice as it is at 0 K, whether or not that survives to this temperature.", "The force constants were fitted to the forces in 72 randomly displaced supercells, without the long-range forces of Born charges, which need a gap.", "In r²SCAN the crystal has no gap, or one of under 0.1 eV. Heat that electrons carry, which is most of a good metal's, is left out, and so is their scattering of phonons. In our test, InAs, InSb and black phosphorus, whose calculated gaps are under 0.1 eV, came within 13% of their measured conductivities. Cu, TiC and θ-TaN came within 15% of the lattice's part in published calculations that have that scattering, but W was 4 times as high. Al was about 2 to 3.5 times as high as published even without it.", "The strongest bonds set the cubic forces' share, which says little of a loosely held atom.", "The carriers' medians are weighted by the heat that each mode carries, and that of the free path needn't be the product of the other two. These medians follow whichever modes still carry the heat, so more scattering can raise them.", "Branches are counted from the lowest at each wavevector.", "The phonons' mesh has 9,261 wavevectors, and a listed mode's share of the heat is that of all its equivalent wavevectors together. The modes nearest Γ also stand for the longer waves that the mesh misses, so their shares, and those of the lowest frequencies, depend on the mesh. The four-phonon rates are sampled at random, so the lifetime and share of a mode that is scattered mostly that way can be far off.", "The grains' walls are taken to scatter every phonon.", "The heat capacity and the diffusivity too are the vibrations' alone.", "The supercells' electrons are smeared by 0.2 eV, which weakens any anomaly that comes from the Fermi surface.", "Wavevectors q are in the reciprocal axes of the conventional cell.", "The values leave out spin–orbit coupling."], "values": {"conductivity_W_per_m_K": 18, "isotopically_pure_conductivity_W_per_m_K": 18, "conductivity_in_100_nm_grains_W_per_m_K": 13, "lattice_thermal_diffusivity_mm2_per_s": 5.9, "isochoric_heat_capacity_MJ_per_m3_K": 3.0, "heat_carriers": {"median_free_path_nm": 32, "median_speed_km_per_s": 2.0, "median_lifetime_ps": 12, "percent_of_heat_capacity_that_carries_half_the_heat": 8.3}, "frequency_below_which_heat_is_carried_cm-1": {"50%": 115, "90%": 155}, "percent_of_heat_by_frequency_cm-1": {"0 to 50": 8, "50 to 100": 25, "100 to 150": 55, "150 to 200": 5, "200 to 250": 0, "250 to 300": 1, "300 to 350": 5, "over 350": 2}, "percent_of_heat_by_branch": {"1": 27, "2": 36, "3": 30, "4": 3, "5": 2, "6": 2}, "modes_that_carry_the_most_heat": [{"branch": 3, "at": "q = (1/21, 0, 0)", "equivalent_wavevectors": 6, "frequency_cm-1": 28, "speed_km_per_s": 5.2, "lifetime_ps": 66, "percent_of_heat": 1.8}, {"branch": 3, "at": "q = (1/21, 1/21, 0)", "equivalent_wavevectors": 12, "frequency_cm-1": 41, "speed_km_per_s": 5.2, "lifetime_ps": 22, "percent_of_heat": 1.1}, {"branch": 3, "at": "q = (1/7, 2/21, 1/21)", "equivalent_wavevectors": 48, "frequency_cm-1": 96, "speed_km_per_s": 3.7, "lifetime_ps": 12, "percent_of_heat": 1.0}, {"branch": 3, "at": "q = (4/21, 2/21, 1/21)", "equivalent_wavevectors": 48, "frequency_cm-1": 113, "speed_km_per_s": 3.4, "lifetime_ps": 13, "percent_of_heat": 1.0}, {"branch": 3, "at": "q = (2/21, 1/21, 0)", "equivalent_wavevectors": 24, "frequency_cm-1": 62, "speed_km_per_s": 4.8, "lifetime_ps": 11, "percent_of_heat": 0.9}, {"branch": 3, "at": "q = (1/7, 1/21, 0)", "equivalent_wavevectors": 24, "frequency_cm-1": 84, "speed_km_per_s": 4.4, "lifetime_ps": 12, "percent_of_heat": 0.8}, {"branch": 3, "at": "q = (5/21, 2/21, 1/21)", "equivalent_wavevectors": 48, "frequency_cm-1": 129, "speed_km_per_s": 3.0, "lifetime_ps": 11, "percent_of_heat": 0.8}, {"branch": 3, "at": "q = (4/21, 1/21, 0)", "equivalent_wavevectors": 24, "frequency_cm-1": 106, "speed_km_per_s": 4.0, "lifetime_ps": 12, "percent_of_heat": 0.7}], "heat_capacity_weighted_anharmonic_linewidth_percent_of_frequency": 0.91, "cubic_forces_at_classical_thermal_displacements_percent_of_harmonic": 19, "four_phonon_percent_of_heat_carrying_phonons_scattering": 29, "tunnelling_percent_of_conductivity": 0}, "structure": {"cell": {"a": 2.993}, "sites": [["Ir", "1a", 0, 0, 0], ["Al", "1b", 0.5, 0.5, 0.5]], "relaxed_in": "r²SCAN", "starting_structure": "a calculated one from the Materials Project"}, "ground_state": {"method": "r²SCAN", "program": "dft", "energy_above_hull_meV_per_atom": 0, "magnetic_order": "none"}, "notes_on_the_results": {"notes": ["The conductivity would be 18% lower in the relaxation-time approximation.", "Our own correction for the longest sound waves, which phono3py's mesh samples poorly, gives 2% of the conductivity.", "No value is given without four-phonon scattering, since it came out over three times as high or unphysical, as can happen where a mode has almost no three-phonon decay on the mesh.", "A separate calculation of its harmonic spectrum, by frozen waves, found no imaginary mode at its own wavevectors."]}, "run_times": {"this_property": ["Drawing of randomly displaced supercells: 1 s on 4 vCPUs (AMD EPYC).", "r²SCAN single point, 74 runs: from 6 s (18 atoms, 72 k-points) to 36 s (30 atoms, 100 k-points) on 16 vCPUs, summing to 16 min.", "r²SCAN single point, 2 runs (16 atoms, 72 k-points): 23 to 24 s each on 4 vCPUs (AMD EPYC).", "phono3py and FourPhonon, phonon Boltzmann transport with three-phonon scattering and randomly sampled four-phonon processes, after a fit of force constants to given forces (2 atoms, 9,261 three-phonon q-points): 2.1 min on 16 vCPUs (Intel Xeon).", "Together these used 4.9 vCPU-hours."]}}